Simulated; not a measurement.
{"material": "amorphous Zn₄₀Sn₃₃Ga₂₇ oxide", "family": "amorphous oxide semiconductors", "design": {"base": "Sn", "second": "Ga", "second_percent": 27, "third": "Zn", "third_percent": 40, "fourth": null, "fourth_percent": 0}, "nominal_atomic_percent": {"Ga": 10.95, "O": 59.43, "Sn": 13.39, "Zn": 16.23}, "method": "One cell of this glass, which learned potentials quenched from the melt and DFT then relaxed. One cell's values scatter about the glass's. Springs kept the hot anions from pairing. So fast a quench leaves more disorder than a real glass has, and the composition may really crystallise or unmix. VASP then calculated the cells in r²SCAN+rVV10 at one k-point, without spin. A cell counts as relaxed if no force is over 0.15 eV/Å. A learned potential proposes how the ions follow a strain or a field, and directions in which it slides are pinned. That can leave one cell's modulus a fifth too high. The moduli are Voigt's averages, an upper bound. Neighbours are counted within 1.32 times the cation's usual distance to its three nearest anions, and their means are over the cations. The mean bond length averages each kind of bond's median. The formation energy is from the elements' crystals and molecules, whose runs had their own cutoff and k-meshes, with no correction. The electrons' responses are plain r²SCAN's. ε∞ is from our DFT code, by perturbation theory on a 3×3×3 mesh, with the cells as VASP had relaxed them. The ions' part of κ is VASP's, with Born charges from a finite field at one k-point. The spectrum is VASP's, of independent electrons on a 3×3×3 mesh, with the empty bands raised by HSE06's shift. Tauc's line is fitted where α is 30,000 to 200,000 per cm, and no gap is given where it ends well below the cells' lowest transitions. The index is at 633 nm, from our DFT code's ε∞, with that spectrum's dispersion.", "check_against_measurements": {"summary": "Against measurements on dense films and bulk glasses of oxides and oxynitrides, this method's mean error, and its root-mean-square error in a change, were: density 1% low and 5% (45 cases); Young's modulus 18% low and 21% (29 cases); index 1% high and 3% (34 cases); dielectric constant κ 3% low and 37% (76 cases); Tauc gap 13% low and 23% (31 cases, and 1 with no value). Over amorphous materials of all sorts, they were 1% high and 2% for 50 bond lengths, and 1% high and 13% for 53 coordination numbers. No formation energy or thermal conductivity was compared. Those cases had ε∞ from VASP's finite field at one k-point, so the index and κ with our DFT code's ε∞ haven't been compared with measurements.", "properties": {"density": {"bar": "met", "least_change_taken_as_resolved": "12%"}, "Young's modulus": {"bar": "missed, with an error in a change of 21% (23% among films), against a bar of 11% and 64% for predicting no change", "least_change_taken_as_resolved": "26%"}, "refractive index": {"bar": "missed, with an error in a change of 4.1% among films, against a bar of 3.5% and 19% for predicting no change", "least_change_taken_as_resolved": "7%"}, "dielectric constant κ": {"bar": "missed, with an error in a change of 37% (45% among films), against a bar of 15% and 90% for predicting no change", "least_change_taken_as_resolved": "57%"}, "mean bond length": {"bar": "missed, with an error in a change of 2.7% among films, against a bar of 2% and 22% for predicting no change", "least_change_taken_as_resolved": "4%"}, "mean coordination number": {"bar": "missed, with an error in a change of 13% (15% among films), against a bar of 10% and 69% for predicting no change", "least_change_taken_as_resolved": "17%"}}}, "atoms_in_the_cell": {"Ga": 12, "O": 60, "Sn": 13, "Zn": 16}, "density_g_per_cm3": 6.092, "youngs_modulus_gpa": 123.356, "mean_coordination": 4.927, "mean_bond_length_angstrom": 1.994, "formation_energy_ev_per_atom": -1.784, "static_dielectric_constant": 14.436, "refractive_index": 2.086, "bulk_modulus_gpa": 97.614, "shear_modulus_gpa": 47.835, "electronic_dielectric_constant": 4.159, "hse06_gap_between_levels_at_gamma_ev": 2.623, "failures": [], "structure_from_the_learned_potential": {"cubic_cell_side_angstrom": 10.681, "positions_angstrom": {"Ga": [[2.991, 10.159, 8.974], [9.796, 1.599, 6.875], [5.124, 2.814, 6.59], [5.209, 5.232, 4.548], [0.232, 7.332, 5.316], [0.552, 3.757, 1.14], [2.552, 2.301, 4.88], [6.347, 9.53, 9.838], [1.36, 0.798, 0.854], [4.45, 6.049, 1.743], [10.322, 1.569, 3.659], [10.519, 9.038, 8.22]], "O": [[8.138, 9.837, 0.15], [0.566, 2.628, 7.429], [8.745, 2.424, 5.442], [0.938, 5.49, 5.948], [3.551, 1.17, 8.507], [8.72, 2.369, 8.353], [5.529, 10.063, 0.72], [8.797, 0.456, 3.276], [6.132, 4.069, 5.646], [10.0, 2.916, 2.354], [3.576, 4.998, 0.496], [1.864, 2.551, 0.507], [4.616, 4.654, 2.9], [0.595, 5.59, 8.746], [2.931, 0.586, 5.422], [5.519, 5.79, 9.138], [9.24, 7.898, 4.536], [8.661, 6.768, 0.908], [7.765, 1.642, 0.701], [3.3, 9.941, 2.763], [7.499, 9.837, 5.611], [3.422, 7.366, 2.55], [9.461, 5.202, 3.737], [3.673, 2.062, 3.413], [4.9, 8.95, 4.818], [0.809, 2.801, 4.663], [10.052, 7.788, 6.964], [7.367, 8.704, 2.831], [6.07, 0.696, 3.153], [10.52, 0.442, 5.442], [1.072, 6.607, 3.695], [6.743, 4.605, 0.673], [2.668, 10.33, 0.138], [10.515, 0.408, 10.579], [3.012, 4.298, 8.641], [1.849, 4.128, 2.537], [3.4, 3.346, 6.144], [0.961, 0.674, 2.656], [9.627, 4.066, 0.157], [10.31, 8.058, 9.742], [0.925, 5.662, 0.623], [6.792, 6.175, 4.161], [1.538, 9.726, 7.966], [7.319, 3.312, 3.302], [4.791, 2.581, 0.366], [2.639, 7.674, 0.071], [3.153, 6.885, 7.98], [5.473, 7.325, 0.935], [6.724, 0.404, 8.878], [5.648, 1.226, 5.772], [6.9, 7.967, 9.158], [1.57, 8.683, 5.02], [8.716, 4.944, 6.684], [9.447, 10.592, 8.012], [4.616, 9.191, 8.812], [0.13, 8.541, 2.09], [5.852, 3.069, 8.264], [8.276, 5.721, 9.05], [3.988, 6.208, 5.455], [6.571, 7.349, 6.629]], "Sn": [[9.947, 6.061, 10.162], [0.68, 4.717, 4.056], [6.932, 6.404, 10.517], [8.735, 0.901, 9.7], [8.16, 3.468, 1.502], [8.039, 4.391, 4.865], [5.104, 7.364, 7.989], [2.398, 5.953, 9.686], [4.458, 0.172, 4.169], [6.794, 8.155, 4.722], [3.889, 8.901, 1.14], [7.329, 10.516, 1.91], [3.544, 3.213, 1.754]], "Zn": [[9.083, 7.437, 2.675], [5.189, 1.529, 9.517], [6.713, 0.098, 7.0], [7.642, 3.978, 8.187], [3.278, 7.737, 4.507], [1.349, 9.578, 3.251], [9.241, 9.821, 4.775], [1.496, 10.272, 6.139], [2.832, 5.273, 6.749], [1.483, 7.103, 1.838], [4.778, 4.085, 9.701], [2.265, 2.555, 8.249], [10.603, 4.459, 7.307], [8.363, 6.856, 7.352], [7.299, 1.56, 4.406], [10.055, 9.251, 0.528]]}}, "structure_relaxed_by_dft": {"cubic_cell_side_angstrom": 10.614, "positions_angstrom": {"Ga": [[3.043, 10.083, 8.889], [9.78, 1.577, 6.808], [5.074, 2.791, 6.626], [5.108, 5.164, 4.704], [0.243, 7.268, 5.312], [0.484, 3.67, 1.066], [2.532, 2.335, 4.912], [6.311, 9.397, 9.68], [1.363, 0.764, 0.809], [4.726, 5.956, 1.789], [10.218, 1.587, 3.645], [10.47, 8.981, 8.196]], "O": [[8.105, 9.795, 0.149], [0.66, 2.548, 7.413], [8.764, 2.424, 5.311], [0.901, 5.432, 5.888], [3.553, 1.198, 8.489], [8.682, 2.368, 8.235], [5.483, 10.017, 0.621], [8.73, 0.435, 3.205], [6.171, 4.072, 5.756], [9.872, 2.929, 2.337], [3.636, 5.001, 0.567], [1.784, 2.526, 0.28], [4.52, 4.617, 3.045], [0.589, 5.44, 8.718], [2.946, 0.642, 5.49], [5.424, 5.857, 8.946], [9.172, 7.815, 4.508], [8.58, 6.689, 0.871], [7.656, 1.682, 0.65], [3.262, 9.838, 2.785], [7.462, 9.826, 5.502], [3.619, 7.263, 2.591], [9.386, 5.235, 3.612], [3.594, 2.01, 3.397], [4.864, 8.921, 4.868], [0.787, 2.812, 4.665], [10.006, 7.726, 6.946], [7.277, 8.622, 2.763], [5.997, 0.693, 3.109], [10.477, 0.43, 5.36], [1.213, 6.544, 3.683], [6.533, 4.747, 0.778], [2.7, 10.244, 0.131], [10.449, 0.393, 10.462], [3.004, 4.242, 8.648], [1.784, 3.972, 2.467], [3.516, 3.551, 5.905], [0.952, 0.71, 2.612], [9.469, 4.01, 0.111], [10.318, 7.967, 9.707], [0.891, 5.58, 0.65], [6.66, 6.117, 4.102], [1.548, 9.678, 7.935], [7.206, 3.306, 3.277], [4.775, 2.563, 0.435], [2.588, 7.616, 0.156], [2.924, 6.865, 7.983], [5.469, 7.348, 0.815], [6.688, 0.397, 8.804], [5.619, 1.244, 5.748], [7.142, 7.961, 9.021], [1.562, 8.634, 5.009], [8.705, 4.949, 6.582], [9.387, 10.517, 7.928], [4.636, 9.053, 8.592], [0.124, 8.448, 2.1], [5.819, 3.058, 8.293], [8.208, 5.604, 8.963], [4.071, 6.324, 5.721], [6.56, 7.342, 6.547]], "Sn": [[9.87, 5.999, 10.081], [0.654, 4.683, 3.971], [6.881, 6.432, 10.308], [8.663, 0.907, 9.606], [8.011, 3.497, 1.47], [7.98, 4.406, 4.791], [4.862, 7.232, 7.604], [2.379, 5.896, 9.699], [4.409, 0.187, 4.171], [6.761, 8.11, 4.66], [3.904, 8.812, 1.17], [7.252, 10.452, 1.862], [3.548, 3.228, 1.798]], "Zn": [[9.022, 7.325, 2.637], [5.182, 1.49, 9.545], [6.664, 0.05, 6.944], [7.582, 3.954, 8.012], [3.256, 7.698, 4.472], [1.299, 9.536, 3.241], [9.216, 9.737, 4.697], [1.499, 10.23, 6.122], [2.678, 5.187, 6.811], [1.543, 7.047, 1.836], [4.794, 4.108, 9.679], [2.101, 2.504, 8.708], [10.519, 4.356, 7.255], [8.284, 6.892, 7.364], [7.25, 1.519, 4.39], [9.968, 9.173, 0.543]]}}, "run_times": ["r²SCAN response to a field in our DFT code, 4 runs (96 to 101 atoms): 25 to 30 s each on one H100."]}